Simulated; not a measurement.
{"material": "a (111) superlattice of rock-salt SrO and BaO, with 1 and 1 planes of cations in turn, stress-free", "wanted": "its permittivity, soft modes and gap, as a capacitor's dielectric", "series": ["a (hkl) superlattice of rock-salt SrO and BaO, with 1 and 1 planes of cations in turn, stress-free: the layers' plane changes", "a (111) superlattice of rock-salt SrO and BaO, stress-free: the number of planes of each changes"], "method": "Plane-wave PAW DFT in VASP 6.6.1 (a patched build, r10), at 0 K and without spin, in a neutral periodic cell, Sr₄Ba₄O₈. It has a cutoff of 600 eV, mostly the GW potentials, a correction for Pulay stress, and 32 k-points, moved a quarter of a step off Γ. The learned potential PET-MAD searched for distortions from 34 shaken starts, and PBEsol relaxed its lowest minimum. Each functional relaxed the atoms and the lattice itself, and went on downhill wherever a vibration at Γ was unstable, alone or with a strain, whose stiffness was taken from the learned potential. So only distortions with this cell's period were tried. Force constants are by central differences: along all 45 directions in PBEsol, and along the soft and polar ones (12 in r²SCAN+rVV10 and 12 in the LDA) in the others, with PBEsol's between the rest. Optical permittivities and Born charges are by perturbation theory, which VASP doesn't have for meta-GGAs. So each permittivity that is labelled r²SCAN+rVV10 has that functional's structure and forces, but PBEsol's optical part and Born charges on that structure. For fields of 1 MV/cm, the atoms are relaxed at fixed strain under the field's forces on their zero-field Born charges, with the symmetry that the field leaves. Gaps are on a finer mesh through Γ. A hybrid's is for the r²SCAN+rVV10 structure, as PBEsol's gap there plus the hybrid's change from it on a coarse mesh. The dielectric-dependent hybrid is PBE0 with its share of exact exchange set to 1 over PBEsol's mean optical permittivity there.", "definitions": "Permittivities are relative and at fixed strain, for one domain with classical ions at 0 K, and have no part from moving walls, hopping defects or carriers. a, b and c are the conventional axes of the ideal rock-salt structure, as this cell deforms them. Where it shears them, values along a, b and c are along the three perpendicular directions that lie nearest to them. A mean is a third of the trace. A numerical range is for every force constant being 0.1 eV/Å² stiffer or softer, and a permittivity is given as over a value where a direction that carries a dipole is too flat to resolve. The permittivity between two fields is the change in electric displacement over the change in field, each applied to the relaxed cell. An axis's soft mode is the lowest transverse vibration that gives at least a tenth of the ions' permittivity along it, or else the one that gives most. Where several give about a tenth, a slight change in the forces can change which that is. A negative frequency is an imaginary one. A polar distortion is one that allows a polarisation which the ions on their ideal sites wouldn't, and may be only a dopant's off-centring. Shifts are from the nearest ideal sites, less the anions' mean shift. Their polarisation has no part from the electrons, and includes that of the atoms that move around a dopant or vacancy, which isn't ferroelectricity. Space groups hold within 0.012 Å, and coordinations are Hoppe's effective ones. A cell's framework is the bonds of the cations on Sr's sites, up to 1.3 times each one's mean length. The cell counts as its phase while it keeps most of the ideal framework's bonds, gains few others, and keeps roughly its shape, so it may be tilted, distorted, or rebuilt around a dopant.", "known_errors": ["Against measurements, where the first method is judged by marks that were set beforehand. In these checks alone, a cell with any polar distortion counts as having a 1/ε of 0, since none of the measured crystals is ferroelectric.", "1/ε of rock-salt oxides at room temperature, in r²SCAN+rVV10, PBEsol and the LDA: 4 values are off by a mean 20%, 32% and 29%, or with signs −18%, −32% and −27% (mark 20%). That passes.", "1/ε between undoped oxides or their axes, in r²SCAN+rVV10, PBEsol and the LDA: 20 changes are off by 23%, 24% and 26% of their mean size (mark 50%); the sign is right in 20, 20 and 20 of 20 (mark 80%). That passes. Scored again afterwards, with each polar cell's own permittivity: 20 changes are off by 24%, 26% and 26% of their mean size; the sign is right in 20, 19 and 20 of 20.", "The permittivity in a field has no check against measurements for such oxides.", "Undoped oxides' soft modes at room temperature, in r²SCAN+rVV10, PBEsol and the LDA: 11 values are off by a mean 17%, 27% and 15%, or with signs −14%, −27% and −9% (mark 15%). That misses.", "Undoped oxides' lattice constants at room temperature, in r²SCAN+rVV10, PBEsol and the LDA: 12 values are off by a mean 0.2%, 0.3% and 1.2%, or with signs −0.2%, −0.3% and −1.2% (mark 0.5%). That passes.", "Undoped oxides' optical permittivity, which for the first method is PBEsol's on its structure, in r²SCAN+rVV10, PBEsol and the LDA: 7 values are off by a mean 15%, 16% and 15%, or with signs 15%, 16% and 15% (mark 10%). That misses.", "Undoped oxides' gaps, mostly optical ones, in HSE06, the dielectric-dependent hybrid, r²SCAN+rVV10, PBEsol and the LDA: 18 values are off by a mean 8%, 6%, 29%, 42% and 40%, or with signs −2.6%, 3.0%, −29%, −42% and −40% (mark 10%); 11 changes are off by 38%, 20%, 38%, 48% and 43% of their mean size (mark 50%); the sign is right in 10, 11, 10, 9 and 10 of 11 (mark 80%). That passes.", "No superlattice has a check against measurements.", "A finer k-mesh moved a soft mode's force constant by up to 0.1 eV/Å² in rutile, anatase and SrTiO₃, which is about 3% of a permittivity of 100, and 30% of one of 1,000. Equivalent axes can differ by as much. Four cases were repeated whole on finer meshes, which moved their gaps by under 1%.", "In the first 63 repeats in Quantum ESPRESSO, with other potentials, PBEsol's 1/ε differed by a median 3%. Soft crystals differed more: KTaO₃'s permittivity was about 330 here and 2,500 there, and BaO's 109 and 75.", "The learned potential slightly favours polar forms. Of the first 135 cells that were searched again from another seed, two ended lower, by 1 and 4 meV per formula unit. "], "static_permittivity_normal_to_the_layers": {"r²SCAN+rVV10": 27.2, "PBEsol": 34.7, "LDA": 32.5}, "static_permittivity_along_a_b_c": {"r²SCAN+rVV10": [28.0, 28.0, 28.0], "PBEsol": [36.1, 36.1, 36.1], "LDA": [33.7, 33.7, 33.7]}, "mean_static_permittivity": {"r²SCAN+rVV10": 28.0, "PBEsol": 36.1, "LDA": 33.7}, "principal_static_permittivities": {"r²SCAN+rVV10": [27.2, 28.4, 28.4], "PBEsol": [34.7, 36.8, 36.8], "LDA": [32.5, 34.4, 34.4]}, "optical_permittivity_along_a_b_c": {"PBEsol on the r²SCAN+rVV10 structure": [4.12, 4.12, 4.12], "PBEsol": [4.12, 4.12, 4.12], "LDA": [4.14, 4.14, 4.14]}, "normal to the layers": {"static_permittivity's_numerical_range": {"r²SCAN+rVV10": [26.4, 28.0], "PBEsol": [33.4, 36.2], "LDA": [31.4, 33.7]}, "permittivity_between_fields_of_±1_MV_per_cm": {"r²SCAN+rVV10": 27.0, "PBEsol": 34.8, "LDA": 32.7}, "polarisation_gained_in_each_field_uC_per_cm2": {"r²SCAN+rVV10": [2.3, 2.3], "PBEsol": [2.99, 2.99], "LDA": [2.8, 2.8]}, "energy_stored_in_each_field_J_per_cm3": {"r²SCAN+rVV10": [1.15, 1.15], "PBEsol": [1.49, 1.49], "LDA": [1.41, 1.41]}}, "soft_mode_along_a_b_c_per_cm": {"r²SCAN+rVV10": [163, 163, 163], "PBEsol": [144, 144, 144], "LDA": [79, 79, 79]}, "its_share_of_the_ions'_permittivity": {"r²SCAN+rVV10": [0.29, 0.29, 0.29], "PBEsol": [0.3, 0.3, 0.3], "LDA": [0.11, 0.11, 0.11]}, "the_cell's_lowest_and_highest_optical_vibration_per_cm": {"PBEsol": [69, 402]}, "gap_eV": {"r²SCAN+rVV10": 2.96, "PBEsol": 2.5, "LDA": 2.36, "HSE06": 4.0, "dielectric-dependent hybrid": 4.67}, "dielectric-dependent_hybrid's_share_of_exact_exchange": 0.243, "space_group": {"r²SCAN+rVV10": "R-3m", "PBEsol": "R-3m", "LDA": "R-3m"}, "a_b_c_A": {"r²SCAN+rVV10": [5.331, 5.331, 5.331], "PBEsol": [5.309, 5.309, 5.309], "LDA": [5.254, 5.254, 5.254]}, "angles_deg": {"r²SCAN+rVV10": [89.7, 89.7, 89.7], "PBEsol": [89.8, 89.8, 89.8], "LDA": [89.7, 89.7, 89.7]}, "volume_per_formula_unit_A3": {"r²SCAN+rVV10": 37.88, "PBEsol": 37.4, "LDA": 36.25}, "mean_polar_shift_of_Sr_along_a_b_c_A": {"r²SCAN+rVV10": [0.0, 0.0, 0.0], "PBEsol": [0.0, 0.0, 0.0], "LDA": [0.0, 0.0, 0.0]}, "what_explains_them_in_r²SCAN+rVV10": {"by_element": {"Sr": {"mean_bond_A": 2.61, "shortest_bond_A": 2.61, "coordination": 6.0, "largest_shift_A": 0.0, "mean_PBEsol_born_charge_along_a_b_c_e": [2.49, 2.49, 2.49]}, "Ba": {"mean_bond_A": 2.724, "shortest_bond_A": 2.724, "coordination": 6.0, "largest_shift_A": 0.0, "mean_PBEsol_born_charge_along_a_b_c_e": [2.74, 2.74, 2.74]}, "O": {"largest_shift_A": 0.1, "mean_PBEsol_born_charge_along_a_b_c_e": [-2.62, -2.62, -2.62]}}, "framework's_bonds": {"ideal": 48, "lost": 0, "new": 0}, "valence_edge": {"over_the_mean_potential_at_the_oxygen_cores_eV": 121.01, "elements'_shares": {"O": 0.9, "Ba": 0.06}}, "conduction_edge": {"over_the_mean_potential_at_the_oxygen_cores_eV": 123.96, "elements'_shares": {"Sr": 0.49, "Ba": 0.46, "O": 0.05}}}, "changes": {"from": "rock-salt SrO, stress-free", "1000 over the mean static permittivity": {"r²SCAN+rVV10": -23.0, "PBEsol": -23.2, "LDA": -24.5, "methods_agree_on_the_sign": "yes"}, "the gap, in eV": {"r²SCAN+rVV10": -0.79, "PBEsol": -0.69, "LDA": -0.75, "HSE06": -0.81, "dielectric-dependent hybrid": -0.95, "methods_agree_on_the_sign": "yes"}}, "r²SCAN+rVV10_structure": {"cell_A": [[5.344, 5.344, 0.026], [5.344, 0.026, 5.344], [5.318, 0.0, -5.318]], "fractional_positions": {"Sr": "0.0000 0.0000 0.5000; 0.0000 0.0000 0.0000; 0.5000 0.5000 0.0000; 0.5000 0.5000 0.5000", "Ba": "0.0000 0.5000 0.0000; 0.5000 0.0000 0.0000; 0.5000 0.0000 0.5000; 0.0000 0.5000 0.5000", "O": "0.9894 0.2447 0.2553; 0.5106 0.2553 0.7447; 0.9894 0.2447 0.7553; 0.4894 0.7447 0.2553; 0.0106 0.7553 0.7447; 0.5106 0.2553 0.2447; 0.0106 0.7553 0.2447; 0.4894 0.7447 0.7553"}}, "run_times": ["a search with the learned potential PET-MAD, 3 runs (16 atoms): 36 to 47 s each on 16 vCPUs (AMD EPYC, Intel Xeon).", "PBEsol relaxation in VASP, 6 runs (16 atoms): 122 to 369 s each on 16 vCPUs (AMD EPYC).", "PBEsol forces on displaced atoms in VASP, 3 runs (16 atoms): 356 to 713 s each on 16 vCPUs (AMD EPYC).", "r²SCAN+rVV10 relaxation in VASP, 3 runs (16 atoms): 925 to 1,482 s each on 16 vCPUs (AMD EPYC).", "PBEsol permittivity and Born charges by perturbation theory in VASP, 4 runs (16 atoms): 752 to 1,119 s each on 16 vCPUs (AMD EPYC).", "r²SCAN+rVV10 forces on displaced atoms in VASP, 5 runs (16 atoms): 663 to 1,448 s each on 16 vCPUs (AMD EPYC).", "r²SCAN+rVV10 relaxation under constant forces in VASP (16 atoms): 1,336 s on 16 vCPUs (AMD EPYC).", "r²SCAN+rVV10 levels on a fine mesh in VASP (16 atoms): 278 s on 16 vCPUs (AMD EPYC).", "PBEsol relaxation under constant forces in VASP (16 atoms): 345 s on 16 vCPUs (AMD EPYC).", "PBEsol levels on a fine mesh in VASP, 4 runs (16 atoms): 141 to 188 s each on 16 vCPUs (AMD EPYC, Intel Xeon).", "LDA relaxation in VASP, 3 runs (16 atoms): 287 to 994 s each on 16 vCPUs (AMD EPYC).", "LDA forces on displaced atoms in VASP, 3 runs (16 atoms): 158 to 576 s each on 16 vCPUs (AMD EPYC, Intel Xeon).", "LDA permittivity and Born charges by perturbation theory in VASP (16 atoms): 987 s on 16 vCPUs (AMD EPYC).", "LDA relaxation under constant forces in VASP (16 atoms): 277 s on 16 vCPUs (AMD EPYC).", "LDA levels on a fine mesh in VASP (16 atoms): 167 s on 16 vCPUs (AMD EPYC).", "HSE06 single point in VASP, 3 runs (16 atoms): 338 to 510 s each on 32 vCPUs (AMD EPYC).", "dielectric-dependent hybrid single point in VASP (16 atoms): 451 s on 32 vCPUs (AMD EPYC)."]}